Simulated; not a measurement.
{"series": "Guests making the same hops into vacancies of amorphous Ti₃₈B₂₅N₃₇, in which only the guest changes", "guest": "Mo", "host": "amorphous Ti₃₈B₂₅N₃₇", "what": "One Mo atom on a site of Ti, hopping into a vacancy of that site's element beside it. A real glass needn't diffuse by vacancies, which can close up, above all when it's warm.", "method": "Plane-wave PAW DFT in our DFT code, in neutral cells at the host's own lattice, with a Gaussian smearing of 0.1 eV and no vibrational terms. r²SCAN relaxed the atoms to about 0.025 eV/Å, and ran climbing-image elastic bands to 0.06, at the one k-point (¼, ¼, ¼) and without the program's default test that a top has only one unstable direction. Its energies are single points with a search for lower electronic states, on a shifted 2×2×2 mesh, with a smooth cutoff centred on 510 eV, and are extrapolated to no smearing. PBEsol and RPBE have the same structures, scaled to the host's volume in that functional, with no relaxation or search of their own, so a very low barrier can come out negative. They start from r²SCAN's state, or for a foreign guest from V to Ni afresh, with a moment on it.", "search": "The learned potential PET-MAD-S 1.6 tried 24 random vacancies, each with up to three of its nearest like atoms. 24 stayed open at both ends of a hop with a barrier, and each took its easiest such hop. r²SCAN ran 12 of them for the host's own atom, and these are among those that it confirmed. So they aren't a fair sample of all its sites, and probably favour that atom over a guest. A guest starts from that atom's band. The potential also relaxed three bowed paths for it, and r²SCAN ran the lowest that went another way, if that was about as low. Other neighbours' hops, and the vacancy's way back round the guest, weren't tried.", "definitions": "The substitution energy is that of exchanging a host atom for the guest, with both elements as reservoirs. It and the binding count from any lower state to which the host relaxed once its atom was put back (host_settled_by_eV). A vacancy's formation energy is against its own element too. The binding is positive where the guest makes the vacancy cheaper to form. The barrier is the path's top over its start. The activation over the host's own atom is the guest's barrier, less that atom's on the same hop and less the binding. An element's reference is its crystal, relaxed in each functional: body-centred cubic Mo; hexagonal close-packed Ti. A rate is (kT/h) exp(−barrier/kT), with that prefactor assumed, for a guest that is already at the start. It ignores the hop back, and so is no rate of diffusion. Neighbours lie within 0.45 Å of the sum of the two covalent radii. Charges and volumes are Bader's, and are null where the program warned of unstable basins at or beside the guest, and for Be, whose charges proved erratic. Moments are Hirshfeld's, and in a host that is otherwise no magnet a small one on the cell alone may be an artefact. atoms_near lists those within 3.6 Å of the guest, by their x, y and z from it in Å. band is at the one k-point, and gives each image's distance of the guest from its start in Å, and its energy in eV. Of the other bands, an unfinished one was usually stopped as too high, so its top is no saddle, and one to no well ends under 0.05 eV below its top. band's_warnings are the program's own codes. estimated_change_at_a_relaxed_volume_eV comes from the pressures and the bulk modulus, and isn't included in any value.", "lab_check": "This sort of host hasn't been checked. In metallic glasses, changes between guests in the main method's mean activation over the host's own atom missed those in measured activation energies of diffusion by 105% of their size.", "known_errors": "Sites differ, and one guest's barriers in one host scatter by a median 60% of their mean. A missed path leaves a barrier too high. Twice as many bowed paths from another seed moved 48 barriers by a mean of 0.000 eV (0.0% of their mean size). Going from the one k-point to the mesh moved 1309 barriers of voids and vacancies by a mean of 0.05 eV (5% of their mean size), and a 3×3×3 mesh then moved 16 voids' barriers by a mean of 0.02 eV (1% of their mean size). VASP's r²SCAN, on the same structures, differed from 23 barriers by a mean of 0.005 eV (0.5% of their mean size). The test of a top's order left 13 voids' barriers unchanged, 12 of them in metallic glasses. Three more, in trial cells of nitrides, gave no comparison, as the repeat found a lower start. No larger cell was tried.", "the_host": {"cells": "3 periodic cells with no surface, chosen from four or five for a low energy and no strong Bragg peak, though so small a cell can be partly ordered or demixed. Learned potentials quenched them from the melt (NEP89, under 1 GPa, at about 7 and 8 K/ps; PET-MAD-S 1.6 at about 300 K/ps), with springs to keep hot anions from pairing. The learned PET-MAD-S 1.6 annealed each briefly and kept whichever of 400 or more local disturbances, swaps of unlike atoms among them, lowered it, and r²SCAN relaxed it to about zero stress. Such a glass can still settle further, and a deposited film can be more porous, less pure or crystalline.", "atoms_in_a_cell": {"B": 30, "N": 45, "Ti": 45}, "in_r²SCAN_without_spin": {"density_g_cm3": 4.27, "one_cell's_rough_bulk_modulus_GPa": 180, "states_at_the_Fermi_level_per_eV_and_atom": 0.31, "mean_Bader_charges_e": {"B": 0.27, "N": -1.88, "Ti": 1.7}}}, "over_the_hops": {"on_Ti_sites": {"substitution_energy_eV": {"count": 4, "mean": {"r²SCAN": 2.2, "PBEsol": 2.02, "RPBE": 1.97}, "r²SCAN's_range": [1.79, 2.7], "r²SCAN's_standard_error": 0.19, "methods'_agreement_beyond_0.05_eV": {"on_each_member's_sign": {"agree": 4, "disagree": 0}, "on_each_pair's_order": {"agree": 6, "disagree": 0}}}, "binding_to_the_vacancy_eV": {"count": 4, "mean": {"r²SCAN": -0.21, "PBEsol": -0.18, "RPBE": -0.18}, "r²SCAN's_range": [-0.44, 0.04], "r²SCAN's_standard_error": 0.1, "methods'_agreement_beyond_0.05_eV": {"on_each_member's_sign": {"agree": 3, "disagree": 0, "too_close_to_tell": 1}, "on_each_pair's_order": {"agree": 5, "disagree": 1}}}, "barrier_eV": {"count": 4, "mean": {"r²SCAN": 1.71, "PBEsol": 1.95, "RPBE": 1.72}, "r²SCAN's_range": [1.35, 2.1], "r²SCAN's_standard_error": 0.18, "methods'_agreement_beyond_0.05_eV": {"on_each_member's_sign": {"agree": 4, "disagree": 0}, "on_each_pair's_order": {"agree": 4, "disagree": 1, "too_close_to_tell": 1}}}, "activation_over_the_host's_own_atom_eV": {"count": 4, "mean": {"r²SCAN": 0.72, "PBEsol": 0.89, "RPBE": 0.75}, "r²SCAN's_range": [0.48, 1.22], "r²SCAN's_standard_error": 0.17, "methods'_agreement_beyond_0.05_eV": {"on_each_member's_sign": {"agree": 4, "disagree": 0}, "on_each_pair's_order": {"agree": 3, "disagree": 1, "too_close_to_tell": 2}}}}}, "hops": [{"hop": 1, "cell": 1, "between_sites_of": "Ti", "barrier_eV": {"r²SCAN": 2.1, "PBEsol": 2.23, "RPBE": 1.89}, "end_over_start_eV": {"r²SCAN": 0.61, "PBEsol": 0.49, "RPBE": 0.61}, "substitution_energy_eV": {"r²SCAN": 1.79, "PBEsol": 1.52, "RPBE": 1.57}, "binding_to_the_vacancy_eV": {"r²SCAN": 0.04, "PBEsol": -0.05, "RPBE": 0.0}, "activation_over_the_host's_own_atom_eV": {"r²SCAN": 0.48, "PBEsol": 0.71, "RPBE": 0.39}, "barrier_of_the_host's_own_atom_eV": {"r²SCAN": 1.59, "PBEsol": 1.57, "RPBE": 1.51}, "vacancy's_formation_energy_with_no_guest_eV": {"PBEsol": 3.95, "RPBE": 3.15}, "log10_of_the_hop's_rate_per_s": {"100 °C": {"r²SCAN": -15.5, "PBEsol": -17.2, "RPBE": -12.6, "spread": 4.6}, "400 °C": {"r²SCAN": -2.6, "PBEsol": -3.5, "RPBE": -1.0, "spread": 2.5}}, "in_r²SCAN": {"with_no_vacancy": {"distance_from_the_site_Å": 0.1, "neighbours": {"B": {"count": 2, "shortest_Å": 2.29, "mean_Å": 2.3}, "N": {"count": 4, "shortest_Å": 2.08, "mean_Å": 2.16}, "Ti": {"count": 8, "shortest_Å": 2.7, "mean_Å": 2.97}}, "charge_e": 0.96, "volume_Å³": 14.8, "moment_μB": 0.0}, "at_the_start": {"neighbours": {"B": {"count": 2, "shortest_Å": 2.2, "mean_Å": 2.23}, "N": {"count": 4, "shortest_Å": 2.07, "mean_Å": 2.2}, "Ti": {"count": 7, "shortest_Å": 2.71, "mean_Å": 2.98}}, "charge_e": 1.01, "volume_Å³": 14.9, "moment_μB": 0.0, "atoms_near": "N -0.84 -1.52 1.13; N -1.39 1.25 1.10; B 0.13 -0.87 -2.02; N -0.80 1.67 -1.26; B 2.07 0.21 0.88; N 1.71 1.54 0.42; Ti 0.07 2.71 0.17; Ti -0.70 -2.63 -0.60; Ti 2.14 -1.64 -1.00; Ti -2.53 -0.34 1.42; Ti -1.85 0.43 -2.32; Ti 1.36 -1.42 2.38; B 0.63 -2.39 -2.45; Ti -2.60 2.32 -0.20"}, "at_the_top": {"neighbours": {"B": {"count": 3, "shortest_Å": 2.11, "mean_Å": 2.33}, "N": {"count": 3, "shortest_Å": 2.07, "mean_Å": 2.12}, "Ti": {"count": 6, "shortest_Å": 2.66, "mean_Å": 3.06}}, "charge_e": 1.12, "volume_Å³": 15.1, "moment_μB": 0.4, "cell's_moment_μB": 0.1, "moment's_size_in_each_method_μB": {"r²SCAN": 0.4, "PBEsol": 0.0, "RPBE": 0.0}, "atoms_near": "N -1.51 1.37 -0.40; N 1.80 -0.57 -0.92; B -0.77 -1.43 -1.35; N 1.07 1.25 1.42; B 1.40 -0.10 1.81; B -0.79 -0.17 -2.44; Ti 1.34 -2.30 -0.09; Ti -0.71 2.32 1.20; Ti -2.66 0.00 -1.37; N -2.22 0.96 1.96; N 0.06 0.73 -3.10; Ti 1.19 -1.10 -2.74; Ti -1.50 -2.94 0.39; B -0.13 -2.88 -1.65; N 2.15 2.12 -1.60; Ti 2.23 2.66 0.32; N -2.19 -2.01 1.90"}, "moving_most_across_the_top": "the guest", "at_the_end": {"neighbours": {"B": {"count": 2, "shortest_Å": 2.22, "mean_Å": 2.3}, "N": {"count": 5, "shortest_Å": 2.14, "mean_Å": 2.19}, "Ti": {"count": 8, "shortest_Å": 2.7, "mean_Å": 2.99}}, "charge_e": 1.4, "volume_Å³": 12.7, "moment_μB": 0.0}, "jump_Å": 2.51, "neighbours_left_behind": 7, "other_atoms_that_moved_over_1_Å": [], "band": [[0.0, 0.0], [0.0, 0.18], [0.1, 0.59], [0.7, 1.9], [1.3, 2.15], [1.9, 1.8], [2.4, 0.84], [2.5, 0.67]], "moved_with_spin": false, "rise_in_the_cell's_pressure_from_start_to_top_GPa": 1.7, "estimated_change_at_a_relaxed_volume_eV": {"barrier": -0.04}}}, {"hop": 2, "cell": 2, "between_sites_of": "Ti", "doubts": ["Some of these results are doubtful; see the notes after them."], "barrier_eV": {"r²SCAN": 1.9, "PBEsol": 2.44, "RPBE": 2.02}, "end_over_start_eV": {"r²SCAN": -0.31, "PBEsol": -0.19, "RPBE": -0.19}, "substitution_energy_eV": {"r²SCAN": 2.7, "PBEsol": 2.55, "RPBE": 2.42}, "binding_to_the_vacancy_eV": {"r²SCAN": -0.18, "PBEsol": -0.22, "RPBE": -0.17}, "activation_over_the_host's_own_atom_eV": {"r²SCAN": 0.5, "PBEsol": 0.87, "RPBE": 0.67}, "barrier_of_the_host's_own_atom_eV": {"PBEsol": 1.79, "RPBE": 1.52}, "vacancy's_formation_energy_with_no_guest_eV": {"r²SCAN": 2.52, "PBEsol": 2.88, "RPBE": 2.03}, "log10_of_the_hop's_rate_per_s": {"100 °C": {"r²SCAN": -12.8, "PBEsol": -20.1, "RPBE": -14.4, "spread": 7.3}, "400 °C": {"r²SCAN": -1.1, "PBEsol": -5.1, "RPBE": -2.0, "spread": 4.0}}, "in_r²SCAN": {"with_no_vacancy": {"distance_from_the_site_Å": 0.3, "neighbours": {"B": {"count": 4, "shortest_Å": 2.17, "mean_Å": 2.31}, "N": {"count": 4, "shortest_Å": 2.1, "mean_Å": 2.23}, "Ti": {"count": 6, "shortest_Å": 2.94, "mean_Å": 3.19}}, "charge_e": 1.21, "volume_Å³": 14.1, "moment_μB": 0.0}, "at_the_start": {"neighbours": {"B": {"count": 4, "shortest_Å": 2.15, "mean_Å": 2.28}, "N": {"count": 4, "shortest_Å": 2.08, "mean_Å": 2.25}, "Ti": {"count": 5, "shortest_Å": 2.89, "mean_Å": 3.19}}, "charge_e": 1.27, "volume_Å³": 14.3, "moment_μB": 0.0, "atoms_near": "N -1.13 0.81 -1.55; N -0.61 -1.99 -0.36; B 0.18 0.35 -2.12; B 1.64 0.62 -1.26; B 1.83 1.12 0.38; N 1.85 -0.04 1.28; N -1.44 0.38 2.09; B 0.71 2.48 0.53; Ti 1.23 -1.90 -1.79; B -0.60 1.51 2.49; Ti -1.68 -1.35 -2.06; N -0.28 2.66 1.60; N 0.29 -0.75 -3.10; Ti 1.18 -0.61 2.97; Ti -0.03 2.70 -1.97; Ti -2.30 -1.27 2.26; B -0.50 -3.26 -1.11"}, "at_the_top": {"neighbours": {"B": {"count": 4, "shortest_Å": 2.29, "mean_Å": 2.54}, "N": {"count": 3, "shortest_Å": 1.92, "mean_Å": 1.99}, "Ti": {"count": 3, "shortest_Å": 3.07, "mean_Å": 3.36}}, "charge_e": 1.48, "volume_Å³": 16.7, "moment_μB": 2.1, "cell's_moment_μB": 2.5, "moment's_size_in_each_method_μB": {"r²SCAN": 2.1, "PBEsol": 1.5, "RPBE": 1.9}, "atoms_near": "N 0.12 -0.21 -1.90; N -0.34 -0.77 1.84; N 0.76 1.44 1.23; B 1.88 1.29 0.19; B 0.56 0.35 2.29; B 2.68 -0.30 0.01; B 1.39 -0.89 -2.26; Ti 1.20 1.55 -2.37; N -3.00 0.12 -0.70; N 2.09 2.42 -0.77; B 2.89 -0.53 -1.67; N -0.44 2.92 -1.82; Ti -1.06 -2.56 2.10; N 3.12 -1.32 0.90; N 0.50 -3.37 -0.87; N 1.77 0.11 3.04; Ti -0.45 2.55 2.41; B -2.43 1.59 2.06"}, "moving_most_across_the_top": "the guest", "at_the_end": {"neighbours": {"B": {"count": 2, "shortest_Å": 2.31, "mean_Å": 2.45}, "N": {"count": 5, "shortest_Å": 2.06, "mean_Å": 2.2}, "Ti": {"count": 5, "shortest_Å": 2.79, "mean_Å": 3.05}}, "charge_e": 1.44, "volume_Å³": 14.3, "moment_μB": 0.0}, "jump_Å": 3.08, "neighbours_left_behind": 10, "other_atoms_that_moved_over_1_Å": [], "band": [[0.0, 0.0], [0.1, 0.12], [0.9, 0.93], [1.8], [2.5, 1.47], [3.0, 0.6], [3.1, -0.19]], "moved_with_spin": false, "rise_in_the_cell's_pressure_from_start_to_top_GPa": 0.91, "estimated_change_at_a_relaxed_volume_eV": {"barrier": -0.07}}, "notes_on_the_results": {"doubts": ["The single points' electronic states put r²SCAN's barrier about 0.5 eV lower than those in which the atoms were moved."]}}, {"hop": 3, "cell": 2, "between_sites_of": "Ti", "doubts": ["Some of these results are doubtful; see the notes after them."], "barrier_eV": {"r²SCAN": 1.35, "PBEsol": 1.44, "RPBE": 1.5}, "end_over_start_eV": {"r²SCAN": -0.49, "PBEsol": -0.6, "RPBE": -0.58}, "substitution_energy_eV": {"r²SCAN": 2.23, "PBEsol": 2.1, "RPBE": 2.03}, "binding_to_the_vacancy_eV": {"r²SCAN": -0.44, "PBEsol": -0.33, "RPBE": -0.36}, "activation_over_the_host's_own_atom_eV": {"r²SCAN": 1.22, "PBEsol": 1.27, "RPBE": 1.28}, "barrier_of_the_host's_own_atom_eV": {"r²SCAN": 0.56, "PBEsol": 0.5, "RPBE": 0.58}, "vacancy's_formation_energy_with_no_guest_eV": {"r²SCAN": 2.94, "PBEsol": 3.47, "RPBE": 2.65}, "log10_of_the_hop's_rate_per_s": {"100 °C": {"r²SCAN": -5.3, "PBEsol": -6.6, "RPBE": -7.3, "spread": 2.0}, "400 °C": {"r²SCAN": 3.0, "PBEsol": 2.3, "RPBE": 1.9, "spread": 1.1}}, "in_r²SCAN": {"with_no_vacancy": {"distance_from_the_site_Å": 0.1, "neighbours": {"B": {"count": 2, "shortest_Å": 2.17, "mean_Å": 2.24}, "N": {"count": 5, "shortest_Å": 2.11, "mean_Å": 2.2}, "Ti": {"count": 7, "shortest_Å": 2.7, "mean_Å": 2.98}}, "charge_e": 1.21, "volume_Å³": 12.7, "moment_μB": 0.0}, "at_the_start": {"neighbours": {"B": {"count": 2, "shortest_Å": 2.17, "mean_Å": 2.23}, "N": {"count": 5, "shortest_Å": 2.06, "mean_Å": 2.2}, "Ti": {"count": 6, "shortest_Å": 2.68, "mean_Å": 3.0}}, "charge_e": 1.34, "volume_Å³": 12.6, "moment_μB": 0.0, "atoms_near": "N -1.03 -1.61 0.79; N 0.59 -0.44 -2.03; N 1.36 -0.18 1.67; B 0.16 2.09 0.57; N 1.08 1.82 -0.63; B -1.73 -0.48 1.42; N -1.86 1.00 -1.16; Ti -2.39 -0.95 -0.75; Ti -2.13 1.59 0.78; B 2.55 -0.81 0.96; Ti -0.52 2.50 -1.70; Ti 1.54 -2.09 -1.73; Ti 2.51 1.54 1.02; N -1.59 0.19 2.70; N 2.68 -1.64 -0.23; Ti 1.97 1.07 -2.36; N 0.89 2.91 1.53; B -2.18 0.79 -2.61"}, "at_the_top": {"neighbours": {"B": {"count": 2, "shortest_Å": 2.45, "mean_Å": 2.59}, "N": {"count": 6, "shortest_Å": 1.97, "mean_Å": 2.26}, "Ti": {"count": 6, "shortest_Å": 2.68, "mean_Å": 3.17}}, "charge_e": 1.72, "volume_Å³": 12.8, "moment_μB": 1.4, "cell's_moment_μB": 2.0, "moment's_size_in_each_method_μB": {"r²SCAN": 1.4, "PBEsol": 0.6, "RPBE": 1.0}, "atoms_near": "N 0.09 -1.43 -1.35; N -1.86 0.32 0.62; N 2.06 0.26 -0.46; N 0.80 1.62 1.45; B 2.04 1.13 0.74; N -0.16 1.24 -2.12; N 1.21 -1.30 2.01; Ti 1.34 0.06 -2.32; B 0.86 -2.50 -0.70; B -2.13 1.62 1.08; B 1.29 -2.53 1.14; Ti -2.80 1.06 -1.06; Ti -1.62 -2.54 -1.22; Ti 3.01 -1.18 0.64; Ti -2.63 -1.11 1.67; Ti 1.63 0.42 2.87; B -1.48 -2.79 1.06; B -0.05 -3.39 0.58; N -3.07 -1.05 -1.52"}, "moving_most_across_the_top": "the guest", "at_the_end": {"neighbours": {"B": {"count": 4, "shortest_Å": 2.25, "mean_Å": 2.29}, "N": {"count": 4, "shortest_Å": 2.07, "mean_Å": 2.16}, "Ti": {"count": 6, "shortest_Å": 2.82, "mean_Å": 3.04}}, "charge_e": 1.39, "volume_Å³": 12.6, "moment_μB": 0.0}, "jump_Å": 3.07, "neighbours_left_behind": 11, "other_atoms_that_moved_over_1_Å": [], "band": [[0.0, 0.0], [0.3, 0.23], [0.9, 0.88], [1.4, 0.64], [2.0], [2.5, 0.67], [2.9, -0.18], [3.1, -0.4]], "moved_with_spin": false, "rise_in_the_cell's_pressure_from_start_to_top_GPa": -0.25, "estimated_change_at_a_relaxed_volume_eV": {"barrier": -0.01}}, "notes_on_the_results": {"doubts": ["The single points' electronic states put r²SCAN's barrier about 0.2 eV lower than those in which the atoms were moved."]}}, {"hop": 4, "cell": 3, "between_sites_of": "Ti", "barrier_eV": {"r²SCAN": 1.49, "PBEsol": 1.68, "RPBE": 1.49}, "end_over_start_eV": {"r²SCAN": -0.73, "PBEsol": -0.62, "RPBE": -0.66}, "substitution_energy_eV": {"r²SCAN": 2.09, "PBEsol": 1.89, "RPBE": 1.87}, "binding_to_the_vacancy_eV": {"r²SCAN": -0.26, "PBEsol": -0.14, "RPBE": -0.2}, "activation_over_the_host's_own_atom_eV": {"r²SCAN": 0.69, "PBEsol": 0.71, "RPBE": 0.65}, "barrier_of_the_host's_own_atom_eV": {"r²SCAN": 1.06, "PBEsol": 1.11, "RPBE": 1.04}, "vacancy's_formation_energy_with_no_guest_eV": {"PBEsol": 3.96, "RPBE": 3.14}, "log10_of_the_hop's_rate_per_s": {"100 °C": {"r²SCAN": -7.2, "PBEsol": -9.7, "RPBE": -7.2, "spread": 2.5}, "400 °C": {"r²SCAN": 2.0, "PBEsol": 0.6, "RPBE": 2.0, "spread": 1.4}}, "in_r²SCAN": {"with_no_vacancy": {"distance_from_the_site_Å": 0.1, "neighbours": {"B": {"count": 3, "shortest_Å": 2.35, "mean_Å": 2.41}, "N": {"count": 4, "shortest_Å": 2.0, "mean_Å": 2.09}, "Ti": {"count": 6, "shortest_Å": 2.6, "mean_Å": 2.86}}, "charge_e": 1.08, "volume_Å³": 13.2, "moment_μB": 0.0}, "at_the_start": {"neighbours": {"B": {"count": 3, "shortest_Å": 2.31, "mean_Å": 2.41}, "N": {"count": 4, "shortest_Å": 1.97, "mean_Å": 2.07}, "Ti": {"count": 5, "shortest_Å": 2.7, "mean_Å": 2.89}}, "charge_e": 1.29, "volume_Å³": 13.2, "moment_μB": 0.0, "atoms_near": "N -1.67 0.24 1.02; N -0.85 -0.09 -1.86; N 1.61 -1.31 -0.47; N 1.50 1.41 -0.57; B -1.37 -1.09 1.51; B 0.33 2.32 -0.73; B 1.22 0.02 2.15; Ti 0.44 -2.60 0.61; Ti 0.86 -1.24 -2.38; Ti -1.60 2.16 0.89; Ti 2.94 0.08 -0.21; Ti 1.79 2.28 1.21; N 2.62 0.46 1.86; N 0.01 3.28 0.40; N 0.17 2.56 -2.17; B -1.46 -0.79 -2.98"}, "at_the_top": {"neighbours": {"B": {"count": 1, "shortest_Å": 2.1, "mean_Å": 2.1}, "N": {"count": 4, "shortest_Å": 2.05, "mean_Å": 2.09}, "Ti": {"count": 4, "shortest_Å": 2.75, "mean_Å": 3.03}}, "charge_e": 1.41, "volume_Å³": 14.1, "moment_μB": 0.8, "cell's_moment_μB": 1.1, "moment's_size_in_each_method_μB": {"r²SCAN": 0.8, "PBEsol": 0.0, "RPBE": 0.5}, "atoms_near": "N 2.00 -0.36 -0.30; N -0.95 1.35 1.28; N -0.32 -2.06 -0.20; B -0.87 0.06 1.91; N -0.72 1.16 -1.62; Ti 1.53 -2.00 1.11; Ti 1.62 -0.24 -2.28; B 0.72 -2.50 -1.18; B -0.88 0.23 -2.74; Ti -1.57 -2.10 1.46; N 2.12 2.40 -0.35; N 0.69 -2.08 -2.55; B 2.05 0.69 2.74; B 1.06 3.34 -0.56; Ti 3.41 1.01 0.08; Ti -1.10 3.23 1.12"}, "moving_most_across_the_top": "the guest", "at_the_end": {"neighbours": {"B": {"count": 3, "shortest_Å": 2.37, "mean_Å": 2.56}, "N": {"count": 5, "shortest_Å": 2.17, "mean_Å": 2.18}, "Ti": {"count": 7, "shortest_Å": 2.82, "mean_Å": 3.01}}, "charge_e": 1.35, "volume_Å³": 12.8, "moment_μB": 0.0}, "jump_Å": 2.82, "neighbours_left_behind": 8, "other_atoms_that_moved_over_1_Å": [], "band": [[0.0, 0.0], [0.1, 0.09], [0.5, 0.6], [0.9, 1.17], [1.2, 1.52], [1.6, 1.3], [2.1, 0.98], [2.8, -0.57], [2.8, -0.68]], "moved_with_spin": false, "rise_in_the_cell's_pressure_from_start_to_top_GPa": 0.1, "estimated_change_at_a_relaxed_volume_eV": {"barrier": 0.0}}}], "run_times": ["r²SCAN relaxations and elastic bands in our DFT code, for a hop into a vacancy, 4 runs (119 atoms): 24 to 37 s each on one H200.", "searches for lower electronic states, and single points in r²SCAN, PBEsol and RPBE, in our DFT code, 10 runs (119 to 120 atoms): 26 to 92 s each on one H200.", "a search for paths on the learned potential PET-MAD-S 1.6, 4 runs (119 atoms): 795 to 1,208 s each on 4 vCPUs (AMD EPYC).", "r²SCAN relaxations and elastic bands in our DFT code, for a hop into a vacancy, 4 runs (119 atoms): 306 to 516 s each on 16 vCPUs (AMD EPYC).", "r²SCAN relaxations in our DFT code, of a guest on the host's site, 4 runs (120 atoms): 87 to 134 s each on 8 vCPUs (AMD EPYC, Intel Xeon).", "searches for lower electronic states, and single points in r²SCAN, PBEsol and RPBE, in our DFT code, 4 runs (120 atoms): 602 to 967 s each on 16 vCPUs (AMD EPYC).", "r²SCAN relaxation of an element's crystal in our DFT code, 2 runs (1 to 2 atoms): 9 to 12 s each on 8 vCPUs (AMD EPYC).", "PBEsol relaxation of an element's crystal in our DFT code, 2 runs (1 to 2 atoms): 7 to 8 s each on 8 vCPUs (AMD EPYC).", "RPBE relaxation of an element's crystal in our DFT code, 2 runs (1 to 2 atoms): 6 to 8 s each on 8 vCPUs (AMD EPYC).", "searches for lower electronic states, and single points in r²SCAN, PBEsol and RPBE, in our DFT code (120 atoms): 36 s on one H100."]}